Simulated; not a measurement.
{"series": "the reactions of one O vacancy (at O226, a vacancy of O) in a stack of amorphous Al₂O₃ on amorphous InGaZn₄O₇, by the reagent", "what_changes": "the reagent", "about": "These values are gathered from the members' own records, and the series may have further members that aren't given here. A pair of members is compared in the methods that have both. The methods disagree on it if two put it in opposite orders, each by more than any stated margin, and it's otherwise too close to tell if one is within that margin. Signs are counted likewise. A percentage is null where the mean size is within the margin. Agreement between methods doesn't show that they're right.", "quantities": [{"quantity": "the barrier from the start, in eV", "methods_and_checks": [{"for": ["H that leaves", "a proton that strips its H"], "about": "Plane-wave PAW DFT, with waves that fade out about a cutoff of 510 eV and end at 561, the one k-point (¼, ¼, ¼) and 0.01 eV of Gaussian smearing. A learned potential proposed each route, and r²SCAN and HSE06 each relaxed its ends and its elastic band, unless a member's note says otherwise. The other hybrids are single points on HSE06's path, and the other functionals on r²SCAN's. Each member has its own lowest route, so the partner atoms can differ, as well as what the series changes. A route has a start and an end. Each is this route's own local minimum, with the reactants or the products side by side, and their lowest form can lie well under it. Against 10 measured activation energies of H₂'s reaction with dangling bonds and of the H's loss, with zero-point terms, HSE06 was 0.35 eV off on average (16% of their size). That missed our marks, but beat predicting no change between like cases. The others' mean misses were: HISS 0.36 eV (17%), r²SCAN 0.39 eV (18%). At the Si and Ge of a channel, its barriers counted from H₂ in the gas were on average 0.33 eV too low (21%), and its energies to free an H atom 0.48 eV too high (18%). Some of the measured barriers count from H₂ dissolved in the oxide, which could move that first error by 0.1 eV (6%) either way. Those are all in Si, SiGe, SiC or SiO₂, and no other material's, passivant's or step's energy was checked."}, {"for": ["H₂"], "about": "Plane-wave PAW DFT, with waves that fade out about a cutoff of 510 eV and end at 561, the one k-point (¼, ¼, ¼) and 0.01 eV of Gaussian smearing. A learned potential proposed each route, and r²SCAN and HSE06 each relaxed its ends and its elastic band, unless a member's note says otherwise. The other hybrids are single points on HSE06's path, and the other functionals on r²SCAN's. Each member has its own lowest route, so the partner atoms can differ, as well as what the series changes. A route has a start and an end. Each is this route's own local minimum, with the reactants or the products side by side, and their lowest form can lie well under it. A site alone was relaxed once from the clean stack's structure, with no search for lower forms. Against 10 measured activation energies of H₂'s reaction with dangling bonds and of the H's loss, with zero-point terms, HSE06 was 0.35 eV off on average (16% of their size). That missed our marks, but beat predicting no change between like cases. The others' mean misses were: HISS 0.36 eV (17%), r²SCAN 0.39 eV (18%). At the Si and Ge of a channel, its barriers counted from H₂ in the gas were on average 0.33 eV too low (21%), and its energies to free an H atom 0.48 eV too high (18%). Some of the measured barriers count from H₂ dissolved in the oxide, which could move that first error by 0.1 eV (6%) either way. Those are all in Si, SiGe, SiC or SiO₂, and no other material's, passivant's or step's energy was checked."}], "members": [{"member": "H that leaves", "note": "The step is H in the O vacancy → the vacancy + H on a nearby anion, in a cell of charge +1. In r²SCAN another route's end, with the products placed otherwise, lies 0.09 eV under this one's, so the barrier from there is that much higher.", "HSE06": 1.74, "HISS": 2.01, "r²SCAN": 1.69}, {"member": "H₂", "note": "The step is the O vacancy + H₂ → 2 H on its cations. In r²SCAN another route's start, with the reactants placed otherwise, lies 0.43 eV under this one's, so the barrier from there is that much higher. The two paths differ in whether Zn59–H275 changes, so some of the functionals' spread may come from that.", "HSE06": 0.53, "HISS": 0.45, "r²SCAN": 0.53, "r²SCAN+rVV10": 0.56, "RPBE": 0.83}, {"member": "a proton that strips its H", "note": "The step is H in the O vacancy + H on a nearby anion → the vacancy + H₂, in a cell of charge +2. The two paths differ in whether Ga11–O108 changes, so some of the functionals' spread may come from that.", "HSE06": 0.99, "HISS": 1.06, "r²SCAN": 0.89}], "agreement": {"margin": 0.05, "all methods": {"on_each_member's_sign": {"agree": 3, "disagree": 0}, "on_each_pair's_order": {"agree": 3, "disagree": 0}}, "HISS against HSE06": {"on_each_member's_sign": {"agree": 3, "disagree": 0}, "on_each_pair's_order": {"agree": 3, "disagree": 0}, "mean_difference": 0.0867, "mean_absolute_difference_as_percent_of_the_mean_size": 12.9, "mean_absolute_difference_in_changes_between_members_as_percent_of_their_mean_size": 28.9}, "r²SCAN against HSE06": {"on_each_member's_sign": {"agree": 3, "disagree": 0}, "on_each_pair's_order": {"agree": 3, "disagree": 0}, "mean_difference": -0.05, "mean_absolute_difference_as_percent_of_the_mean_size": 4.6, "mean_absolute_difference_in_changes_between_members_as_percent_of_their_mean_size": 8.3}}}, {"quantity": "the reverse barrier, in eV", "methods_and_checks": [{"for": ["H that leaves", "a proton that strips its H"], "about": "Plane-wave PAW DFT, with waves that fade out about a cutoff of 510 eV and end at 561, the one k-point (¼, ¼, ¼) and 0.01 eV of Gaussian smearing. A learned potential proposed each route, and r²SCAN and HSE06 each relaxed its ends and its elastic band, unless a member's note says otherwise. The other hybrids are single points on HSE06's path, and the other functionals on r²SCAN's. Each member has its own lowest route, so the partner atoms can differ, as well as what the series changes. A route has a start and an end. Each is this route's own local minimum, with the reactants or the products side by side, and their lowest form can lie well under it. Against 10 measured activation energies of H₂'s reaction with dangling bonds and of the H's loss, with zero-point terms, HSE06 was 0.35 eV off on average (16% of their size). That missed our marks, but beat predicting no change between like cases. The others' mean misses were: HISS 0.36 eV (17%), r²SCAN 0.39 eV (18%). At the Si and Ge of a channel, its barriers counted from H₂ in the gas were on average 0.33 eV too low (21%), and its energies to free an H atom 0.48 eV too high (18%). Some of the measured barriers count from H₂ dissolved in the oxide, which could move that first error by 0.1 eV (6%) either way. Those are all in Si, SiGe, SiC or SiO₂, and no other material's, passivant's or step's energy was checked."}, {"for": ["H₂"], "about": "Plane-wave PAW DFT, with waves that fade out about a cutoff of 510 eV and end at 561, the one k-point (¼, ¼, ¼) and 0.01 eV of Gaussian smearing. A learned potential proposed each route, and r²SCAN and HSE06 each relaxed its ends and its elastic band, unless a member's note says otherwise. The other hybrids are single points on HSE06's path, and the other functionals on r²SCAN's. Each member has its own lowest route, so the partner atoms can differ, as well as what the series changes. A route has a start and an end. Each is this route's own local minimum, with the reactants or the products side by side, and their lowest form can lie well under it. A site alone was relaxed once from the clean stack's structure, with no search for lower forms. Against 10 measured activation energies of H₂'s reaction with dangling bonds and of the H's loss, with zero-point terms, HSE06 was 0.35 eV off on average (16% of their size). That missed our marks, but beat predicting no change between like cases. The others' mean misses were: HISS 0.36 eV (17%), r²SCAN 0.39 eV (18%). At the Si and Ge of a channel, its barriers counted from H₂ in the gas were on average 0.33 eV too low (21%), and its energies to free an H atom 0.48 eV too high (18%). Some of the measured barriers count from H₂ dissolved in the oxide, which could move that first error by 0.1 eV (6%) either way. Those are all in Si, SiGe, SiC or SiO₂, and no other material's, passivant's or step's energy was checked."}], "members": [{"member": "H that leaves", "note": "The step is H in the O vacancy → the vacancy + H on a nearby anion, in a cell of charge +1. In r²SCAN another route's end, with the products placed otherwise, lies 0.09 eV under this one's, so the barrier from there is that much higher.", "HSE06": 0.88, "HISS": 0.92, "r²SCAN": 0.77}, {"member": "H₂", "note": "The step is the O vacancy + H₂ → 2 H on its cations. In r²SCAN another route's start, with the reactants placed otherwise, lies 0.43 eV under this one's, so the barrier from there is that much higher. The two paths differ in whether Zn59–H275 changes, so some of the functionals' spread may come from that.", "HSE06": 1.29, "HISS": 1.5, "r²SCAN": 1.22, "r²SCAN+rVV10": 1.21, "RPBE": 1.15}, {"member": "a proton that strips its H", "note": "The step is H in the O vacancy + H on a nearby anion → the vacancy + H₂, in a cell of charge +2. The two paths differ in whether Ga11–O108 changes, so some of the functionals' spread may come from that.", "HSE06": 0.38, "HISS": 0.47, "r²SCAN": 0.35}], "agreement": {"margin": 0.05, "all methods": {"on_each_member's_sign": {"agree": 3, "disagree": 0}, "on_each_pair's_order": {"agree": 3, "disagree": 0}}, "HISS against HSE06": {"on_each_member's_sign": {"agree": 3, "disagree": 0}, "on_each_pair's_order": {"agree": 3, "disagree": 0}, "mean_difference": 0.113, "mean_absolute_difference_as_percent_of_the_mean_size": 13.3, "mean_absolute_difference_in_changes_between_members_as_percent_of_their_mean_size": 18.7}, "r²SCAN against HSE06": {"on_each_member's_sign": {"agree": 3, "disagree": 0}, "on_each_pair's_order": {"agree": 3, "disagree": 0}, "mean_difference": -0.07, "mean_absolute_difference_as_percent_of_the_mean_size": 8.2, "mean_absolute_difference_in_changes_between_members_as_percent_of_their_mean_size": 8.8}}}, {"quantity": "the reaction energy, in eV", "methods_and_checks": [{"for": ["H that leaves", "a proton that strips its H"], "about": "Plane-wave PAW DFT, with waves that fade out about a cutoff of 510 eV and end at 561, the one k-point (¼, ¼, ¼) and 0.01 eV of Gaussian smearing. A learned potential proposed each route, and r²SCAN and HSE06 each relaxed its ends and its elastic band, unless a member's note says otherwise. The other hybrids are single points on HSE06's path, and the other functionals on r²SCAN's. Each member has its own lowest route, so the partner atoms can differ, as well as what the series changes. A route has a start and an end. Each is this route's own local minimum, with the reactants or the products side by side, and their lowest form can lie well under it. Against 10 measured activation energies of H₂'s reaction with dangling bonds and of the H's loss, with zero-point terms, HSE06 was 0.35 eV off on average (16% of their size). That missed our marks, but beat predicting no change between like cases. The others' mean misses were: HISS 0.36 eV (17%), r²SCAN 0.39 eV (18%). At the Si and Ge of a channel, its barriers counted from H₂ in the gas were on average 0.33 eV too low (21%), and its energies to free an H atom 0.48 eV too high (18%). Some of the measured barriers count from H₂ dissolved in the oxide, which could move that first error by 0.1 eV (6%) either way. Those are all in Si, SiGe, SiC or SiO₂, and no other material's, passivant's or step's energy was checked."}, {"for": ["H₂"], "about": "Plane-wave PAW DFT, with waves that fade out about a cutoff of 510 eV and end at 561, the one k-point (¼, ¼, ¼) and 0.01 eV of Gaussian smearing. A learned potential proposed each route, and r²SCAN and HSE06 each relaxed its ends and its elastic band, unless a member's note says otherwise. The other hybrids are single points on HSE06's path, and the other functionals on r²SCAN's. Each member has its own lowest route, so the partner atoms can differ, as well as what the series changes. A route has a start and an end. Each is this route's own local minimum, with the reactants or the products side by side, and their lowest form can lie well under it. A site alone was relaxed once from the clean stack's structure, with no search for lower forms. Against 10 measured activation energies of H₂'s reaction with dangling bonds and of the H's loss, with zero-point terms, HSE06 was 0.35 eV off on average (16% of their size). That missed our marks, but beat predicting no change between like cases. The others' mean misses were: HISS 0.36 eV (17%), r²SCAN 0.39 eV (18%). At the Si and Ge of a channel, its barriers counted from H₂ in the gas were on average 0.33 eV too low (21%), and its energies to free an H atom 0.48 eV too high (18%). Some of the measured barriers count from H₂ dissolved in the oxide, which could move that first error by 0.1 eV (6%) either way. Those are all in Si, SiGe, SiC or SiO₂, and no other material's, passivant's or step's energy was checked."}], "members": [{"member": "H that leaves", "note": "The step is H in the O vacancy → the vacancy + H on a nearby anion, in a cell of charge +1. In r²SCAN another route's end, with the products placed otherwise, lies 0.09 eV under this one's, so the barrier from there is that much higher.", "HSE06": 0.87, "HISS": 1.09, "r²SCAN": 0.92}, {"member": "H₂", "note": "The step is the O vacancy + H₂ → 2 H on its cations. In r²SCAN another route's start, with the reactants placed otherwise, lies 0.43 eV under this one's, so the barrier from there is that much higher. The two paths differ in whether Zn59–H275 changes, so some of the functionals' spread may come from that.", "HSE06": -0.76, "HISS": -1.04, "r²SCAN": -0.69, "r²SCAN+rVV10": -0.64, "RPBE": -0.32}, {"member": "a proton that strips its H", "note": "The step is H in the O vacancy + H on a nearby anion → the vacancy + H₂, in a cell of charge +2. The two paths differ in whether Ga11–O108 changes, so some of the functionals' spread may come from that."}]}]}